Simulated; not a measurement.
{"formula": "Na2SnF6", "space_group": "P4_2/mnm", "property": "refractive index and optical absorption", "method": {"name": "r²SCAN by independent particles, moved to HSE06's gap, without excitons, local fields, phonons or spin–orbit coupling", "program": "dft", "known_error": "In our tests on 54 crystals with direct gaps over 1.2 eV, it missed the refractive index measured below the gap by 3% on average, while Abbe numbers were about a quarter too high, and absorption near the edge was often only half the measured."}, "notes": ["The onsets rest on HSE06's gap, which is too narrow in such halides, and leave out excitons, which lower a real edge and so take back part of that error. In our tests on five, that gap lay from 1.5 eV under the measured edge of absorption to 0.3 above it.", "The remaining notes are on the crystal's structure and ground state.", "The gap of a halide in r²SCAN is typically 25 to 35% too narrow, by our tests."], "structure": {"cell": {"a": 5.043, "c": 10.069}, "sites": [["Na", "4e", 0, 0, 0.3363], ["Sn", "2a", 0, 0, 0], ["F", "4f", 0.2772, 0.2772, 0], ["F", "8j", 0.3135, 0.3135, 0.3549]], "relaxed_in": "r²SCAN", "starting_structure": "a calculated one from the Materials Project"}, "values": {"refractive_index_at_long_wavelengths": 1.37, "electronic_permittivity": 1.89, "refractive_index_at_589_nm": 1.38, "refractive_index_at_589_nm_by_polarisation": {"across c": 1.38, "along c": 1.39}, "birefringence_at_long_wavelengths": 0.014, "birefringence_at_589_nm": 0.015, "abbe_number": 90, "onset_of_direct_absorption_at_1_per_μm_eV": 8.03, "onset_above_band_gap_eV": 0.36, "onset_of_direct_absorption_at_10_per_μm_eV": 8.43, "direct_absorption_at_589_nm_per_μm": 0, "efficiency_of_an_ideal_solar_cell_0.5_μm_thick_by_direct_absorption_percent": 0.0}, "ground_state": {"method": "r²SCAN", "program": "dft", "energy_above_hull_meV_per_atom": 0, "magnetic_order": "none"}, "notes_on_the_results": {"notes": ["Every transition is moved up by 1.47 eV, which makes the least direct gap 7.67 eV, as in HSE06. That is also its band gap.", "The transition across r²SCAN's least direct gap, at Γ, is forbidden or nearly so: its Kane energy 2|p|²/m is under 0.01 eV. The first transition at that point whose mean Kane energy is 1 eV or more lies 0.34 eV higher.", "Direct absorption that is under 1 per μm, but can still matter in a thick piece, begins at the least direct gap of 7.67 eV.", "Some polarisation reaches 1 per μm at 8.01 eV, and at 8.28 eV all of them do, a spread of 0.26 eV. By axis, it is first reached at 8.01 eV across c and 8.28 eV along c.", "Up to 15 eV, the mean ε₂, smoothed, has peaks of 1.2 at 9.5 eV, 1.7 at 11.7 eV and 1.1 at 12.6 eV."]}, "run_times": {"this_property": ["HSE06 single point with band energies (18 atoms, 18 k-points, bands at 4 k-points): 13 s on 16 vCPUs (AMD EPYC).", "r²SCAN single point with independent-particle optics, 2 runs (18 atoms, 64 k-points): 13 s (1 k-point for the optics, 38 empty bands) and 2.3 min (59 empty bands) on 4 vCPUs (AMD EPYC).", "Together these used 13 vCPU-minutes."]}}